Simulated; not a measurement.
{"material": "amorphous SiO₂/largely crystalline HfO₂ with an oxide layer of 50% Hg and 50% La", "family": "dipole layers between amorphous silica and largely crystalline hafnia", "design": {"dopant": "La", "codopant": "Hg", "share": 50}, "added_cations_1e14_per_cm2": {"Hg": 3.63, "La": 3.63}, "method": "Learned potentials made this structure. NEP89 quenched the two films, and PET-MAD relaxed them, and then, with every mass set to 25 u, melted the middle of the stack at 5000 K, held it at 3200 K for 4.5 ps, cooled it to 1400 K in 9 ps and then to 100 K, and relaxed it. r²SCAN at 500 eV (PAW, Γ point, dipole correction) then relaxed it for up to 12 steps, towards 0.12 eV/Å. Atoms tagged 0 stayed where the potentials put them, and those tagged 2 moved as one body. The undoped stacks' and crystalline oxides' values were calculated beforehand in the DFT code, with the same PAW files. A threshold shift is the vacuum step of a blank, which is the same stack with a layer of HfO₂, less this stack's.", "check_against_measurements": "This method missed its check: for six elements, differences between mean shifts were 0.32 V off, where 0.25 was allowed and predicting no change gives 0.44. That supports a large change's direction, and not its size. The other quantities are unchecked. No measured shift was compared for Hg.", "limits": "There is no silicon channel, gate metal or fixed charge, and the layer was put at the interface by hand. The potentials have no explicit long-range electrostatics. PET-MAD's energies favour large dipoles more than r²SCAN's do, so it probably exaggerates differences between layers. The slab's free faces can set its gap. The melt's height is fixed by an assumed volume for each oxide, which the added thickness mostly repeats.", "note": "This is one small glass. Its step scatters from glass to glass by 0.6 to 1.2 V, depending on the layer, so only the mean of many is a prediction. A state's shares are as the DFT code divides it among the atoms, and another division would give other shares.", "zero_of_the_shifts": "The blank only adds HfO₂ to HfO₂, which should shift nothing, yet its vacuum step lies 0.26 ± 0.05 V from that of the stack with no layer, for an unknown cause. So the zero of these shifts is unsure by about that much, and those from the blank were mostly more negative than the measured ones.", "r2SCAN": {"vacuum_step_hafnia_less_silica_eV": -1.336, "slab_gap_eV": 3.485, "highest_filled_state_shares": {"Si": 0.0, "O": 0.86, "Hf": 0.01, "La": 0.07, "Hg": 0.06}, "lowest_empty_state_shares": {"Si": 0.02, "O": 0.53, "Hf": 0.07, "La": 0.05, "Hg": 0.35}, "threshold_shift_V": -0.685, "largest_force_left_eV_per_angstrom": 0.578, "dopants": {"Hg": {"effective_coordination_number": 2.09, "oxygen_bond_angstrom": 2.022, "share_of_its_oxygens_on_Si": 0.38, "share_of_its_oxygens_on_Hf": 0.5}, "La": {"effective_coordination_number": 4.75, "oxygen_bond_angstrom": 2.425, "share_of_its_oxygens_on_Si": 0.25, "share_of_its_oxygens_on_Hf": 0.75}}, "Si_O_Si_bridges": 44, "oxygens_on_one_Si": 8, "O_O_bonds": 0}, "structure_from_the_learned_potentials": {"cell_angstrom": [10.5, 10.5, 29.0], "elements": "Si O O Si O O Si O O O O O O O O O O O Si Si O Si O O O O Si Si O O Si O O Si Si O Si O Si Si O O O O Si Si O O O O O O O Si Si O O O Si Si Si O O Si O O O Si O O O Si O Hf Hf O Hf O O O Hf O O Hf O O O O O O Hf Hf Hf O O O O Hf O Hf Hf O O Hf Hf O O Hf O Hf Hf O Hf O Hf O Hf O O O O O Hf O O Hf O O O Hf O O O O O O O O O O O Hf O Hf O La La O O Hg O O La O Hg O Hg O La O O Hg", "tags": "110110010111001001101111011001000100010100000111100100100011011010001010111222122112212221121211222211121221122221121111221122121121211221221112111111111111111111", "positions_angstrom": [[3.671, 10.007, 11.332], [3.675, 6.831, 9.557], [6.627, 9.704, 5.284], [2.749, 3.249, 14.148], [9.037, 6.349, 11.478], [6.718, 4.893, 7.478], [4.509, 2.993, 8.191], [5.869, 2.972, 9.092], [7.6, 8.615, 7.576], [0.539, 0.253, 12.563], [4.656, 5.259, 11.146], [6.63, 9.938, 9.9], [5.556, 5.339, 5.141], [1.045, 4.351, 5.802], [3.915, 9.762, 9.749], [8.348, 3.036, 8.141], [1.243, 9.675, 5.415], [7.695, 4.846, 9.887], [3.09, 4.984, 11.594], [0.204, 8.68, 6.191], [5.038, 7.605, 11.9], [6.625, 10.166, 11.543], [2.686, 8.904, 12.003], [8.866, 8.744, 9.729], [4.457, 6.346, 7.26], [7.218, 1.116, 12.01], [5.03, 6.818, 10.53], [7.862, 9.688, 6.361], [9.864, 2.401, 6.104], [2.192, 4.042, 10.646], [4.021, 10.445, 8.301], [7.293, 3.114, 5.693], [2.915, 6.08, 5.168], [0.927, 3.385, 9.788], [3.371, 5.82, 8.323], [4.822, 3.277, 6.612], [7.117, 3.914, 8.722], [3.935, 2.462, 14.9], [1.555, 5.878, 6.057], [9.153, 5.55, 10.102], [3.652, 4.265, 8.74], [3.831, 10.454, 5.18], [1.917, 5.953, 7.638], [3.85, 1.557, 8.39], [6.113, 4.17, 6.139], [1.474, 1.422, 11.971], [6.342, 7.33, 9.629], [0.433, 7.868, 12.974], [7.593, 9.004, 12.13], [1.891, 1.73, 6.033], [5.171, 9.845, 7.319], [10.199, 4.328, 10.162], [8.015, 0.734, 6.849], [0.844, 2.901, 6.538], [1.503, 7.805, 11.754], [9.223, 9.119, 5.683], [2.683, 10.059, 7.465], [0.941, 3.118, 8.151], [10.222, 8.078, 9.117], [7.305, 8.622, 9.199], [2.395, 0.167, 5.978], [0.745, 1.996, 10.616], [2.259, 6.354, 11.905], [8.362, 2.306, 6.67], [2.937, 0.932, 11.535], [4.749, 7.971, 5.261], [0.517, 7.113, 5.8], [4.431, 6.442, 5.646], [9.714, 6.526, 8.888], [0.293, 8.938, 7.798], [1.902, 3.878, 15.418], [5.069, 9.499, 5.72], [2.508, 6.952, 18.818], [7.424, 5.918, 15.721], [8.898, 4.083, 18.473], [3.706, 9.123, 22.04], [4.824, 7.374, 22.329], [6.188, 0.371, 23.801], [5.336, 7.344, 20.184], [3.705, 5.628, 22.04], [4.821, 0.373, 22.326], [7.204, 0.662, 19.393], [10.369, 5.618, 18.077], [7.487, 9.117, 23.429], [3.706, 2.125, 22.038], [0.005, 7.296, 20.163], [8.956, 5.62, 22.04], [6.233, 2.117, 21.842], [8.631, 0.367, 23.851], [5.961, 4.812, 14.913], [9.242, 7.414, 18.532], [2.238, 9.121, 23.433], [1.231, 5.582, 19.602], [3.382, 3.875, 23.852], [6.017, 10.466, 15.073], [4.865, 3.86, 20.249], [8.631, 3.866, 23.85], [4.821, 3.876, 22.326], [8.636, 7.369, 23.857], [7.484, 2.116, 23.427], [8.941, 0.144, 18.537], [7.933, 5.924, 19.045], [8.077, 4.16, 16.613], [2.236, 2.123, 23.428], [4.17, 7.239, 17.432], [0.94, 3.874, 23.802], [8.958, 9.117, 22.04], [5.997, 9.267, 19.679], [9.063, 9.079, 14.488], [10.075, 7.369, 22.332], [10.071, 3.868, 22.327], [0.987, 9.112, 21.849], [7.486, 5.618, 23.429], [10.326, 0.355, 20.184], [7.396, 9.052, 15.609], [3.388, 7.376, 23.859], [0.799, 2.188, 19.69], [9.15, 5.948, 14.485], [8.155, 0.012, 16.742], [2.096, 0.971, 18.803], [6.234, 9.115, 21.845], [6.194, 7.369, 23.803], [5.781, 2.114, 19.608], [1.982, 3.782, 19.043], [6.19, 3.872, 23.801], [2.236, 5.624, 23.432], [1.684, 2.501, 13.176], [0.983, 2.117, 21.844], [3.09, 7.289, 15.746], [8.769, 7.626, 12.98], [6.234, 5.619, 21.844], [7.122, 7.261, 14.103], [0.984, 5.617, 21.847], [10.193, 3.981, 20.202], [9.728, 2.148, 18.329], [3.382, 0.375, 23.851], [8.955, 2.116, 22.037], [4.823, 0.364, 20.25], [0.944, 7.368, 23.808], [0.94, 0.373, 23.802], [2.072, 10.259, 15.636], [6.062, 5.434, 19.671], [7.234, 3.543, 19.39], [10.072, 0.368, 22.327], [3.334, 4.429, 13.142], [0.741, 8.638, 15.399], [4.725, 6.666, 13.974], [5.163, 5.592, 17.933], [4.649, 9.019, 18.207], [4.028, 10.279, 15.322], [8.472, 7.498, 16.657], [5.214, 2.209, 17.671], [1.758, 9.262, 19.537], [5.087, 10.196, 12.072], [2.975, 2.466, 17.327], [10.42, 9.094, 17.973], [0.24, 4.892, 14.986], [0.86, 8.071, 10.284], [6.197, 2.553, 15.674], [7.926, 8.805, 19.156], [5.882, 7.505, 16.165], [9.141, 0.754, 12.306]]}, "structure_after_r2SCAN": {"cell_angstrom": [10.5, 10.5, 29.0], "elements": "Si O O Si O O Si O O O O O O O O O O O Si Si O Si O O O O Si Si O O Si O O Si Si O Si O Si Si O O O O Si Si O O O O O O O Si Si O O O Si Si Si O O Si O O O Si O O O Si O Hf Hf O Hf O O O Hf O O Hf O O O O O O Hf Hf Hf O O O O Hf O Hf Hf O O Hf Hf O O Hf O Hf Hf O Hf O Hf O Hf O O O O O Hf O O Hf O O O Hf O O O O O O O O O O O Hf O Hf O La La O O Hg O O La O Hg O Hg O La O O Hg", "tags": "110110010111001001101111011001000100010100000111100100100011011010001010111222122112212221121211222211121221122221121111221122121121211221221112111111111111111111", "positions_angstrom": [[3.682, 10.084, 11.341], [3.612, 6.91, 9.492], [6.627, 9.704, 5.284], [2.779, 3.539, 14.113], [9.012, 6.429, 11.406], [6.718, 4.893, 7.478], [4.509, 2.993, 8.191], [5.865, 2.981, 9.096], [7.6, 8.615, 7.576], [0.617, 0.446, 12.761], [4.68, 5.435, 11.072], [6.593, 10.055, 9.741], [5.556, 5.339, 5.141], [1.045, 4.351, 5.802], [3.869, 9.789, 9.756], [8.348, 3.036, 8.141], [1.243, 9.675, 5.415], [7.685, 4.869, 9.872], [3.107, 5.143, 11.522], [0.204, 8.68, 6.191], [4.89, 7.867, 11.724], [6.621, 10.285, 11.382], [2.621, 9.057, 12.049], [8.864, 8.808, 9.702], [4.457, 6.346, 7.26], [7.314, 1.199, 11.813], [4.983, 6.973, 10.432], [7.862, 9.688, 6.361], [9.864, 2.401, 6.104], [2.169, 4.203, 10.605], [4.021, 10.445, 8.301], [7.293, 3.114, 5.693], [2.915, 6.08, 5.168], [0.93, 3.446, 9.785], [3.371, 5.82, 8.323], [4.822, 3.277, 6.612], [7.117, 3.914, 8.722], [3.977, 2.778, 14.84], [1.555, 5.878, 6.057], [9.137, 5.59, 10.06], [3.652, 4.265, 8.74], [3.831, 10.454, 5.18], [1.917, 5.953, 7.638], [3.85, 1.557, 8.39], [6.113, 4.17, 6.139], [1.54, 1.57, 12.035], [6.331, 7.401, 9.579], [0.359, 7.985, 12.901], [7.482, 9.026, 11.89], [1.891, 1.73, 6.033], [5.171, 9.845, 7.319], [10.177, 4.366, 10.129], [8.015, 0.734, 6.849], [0.844, 2.901, 6.538], [1.486, 7.924, 11.736], [9.223, 9.119, 5.683], [2.683, 10.059, 7.465], [0.941, 3.118, 8.151], [10.209, 8.114, 9.11], [7.3, 8.689, 9.179], [2.395, 0.167, 5.978], [0.777, 2.086, 10.673], [2.258, 6.492, 11.882], [8.362, 2.306, 6.67], [2.964, 1.03, 11.549], [4.749, 7.971, 5.261], [0.517, 7.113, 5.8], [4.431, 6.442, 5.646], [9.71, 6.568, 8.856], [0.293, 8.938, 7.798], [1.922, 4.349, 15.238], [5.069, 9.499, 5.72], [2.482, 7.411, 18.531], [7.44, 6.277, 15.752], [8.982, 4.452, 18.072], [3.756, 9.564, 21.662], [4.873, 7.815, 21.951], [6.238, 0.812, 23.424], [5.426, 7.758, 19.768], [3.754, 6.069, 21.663], [4.871, 0.814, 21.949], [7.309, 1.072, 19.004], [10.344, 6.036, 17.728], [7.536, 9.558, 23.052], [3.756, 2.566, 21.661], [-0.108, 7.67, 19.816], [9.006, 6.061, 21.663], [6.282, 2.558, 21.465], [8.68, 0.808, 23.474], [5.989, 5.208, 14.86], [9.251, 7.86, 18.118], [2.288, 9.562, 23.056], [1.187, 6.088, 19.284], [3.432, 4.316, 23.475], [5.947, 10.814, 15.004], [4.946, 4.276, 19.88], [8.68, 4.307, 23.473], [4.87, 4.317, 21.949], [8.685, 7.81, 23.48], [7.533, 2.558, 23.05], [9.038, 0.577, 18.13], [7.754, 6.338, 18.07], [8.14, 4.342, 16.265], [2.285, 2.564, 23.051], [4.17, 7.647, 17.233], [0.989, 4.315, 23.425], [9.007, 9.558, 21.662], [6.01, 9.711, 19.308], [8.923, 9.503, 14.034], [10.124, 7.81, 21.954], [10.12, 4.31, 21.95], [1.036, 9.553, 21.472], [7.536, 6.059, 23.052], [10.365, 0.819, 19.804], [7.387, 9.428, 15.36], [3.437, 7.817, 23.482], [0.86, 2.602, 19.341], [9.006, 6.145, 14.294], [8.34, 0.464, 16.302], [2.307, 1.518, 18.708], [6.284, 9.556, 21.468], [6.244, 7.81, 23.425], [5.986, 2.546, 19.327], [1.973, 4.306, 18.647], [6.239, 4.313, 23.423], [2.285, 6.065, 23.055], [1.746, 2.705, 13.173], [1.032, 2.558, 21.467], [3.248, 7.623, 15.509], [8.688, 7.752, 12.859], [6.283, 6.06, 21.467], [7.038, 7.608, 14.068], [1.033, 6.058, 21.469], [10.258, 4.418, 19.835], [9.811, 2.556, 17.929], [3.431, 0.816, 23.474], [9.005, 2.557, 21.659], [4.936, 0.849, 19.896], [0.994, 7.809, 23.43], [0.99, 0.814, 23.425], [2.093, 10.463, 16.039], [6.117, 5.848, 19.276], [7.384, 4.078, 19.173], [10.121, 0.809, 21.95], [3.431, 4.605, 13.034], [0.547, 9.258, 15.086], [4.714, 6.908, 13.839], [4.916, 5.843, 17.709], [4.46, 9.504, 18.019], [3.985, 10.67, 15.459], [8.798, 7.994, 16.169], [5.388, 2.732, 17.388], [1.942, 9.847, 19.046], [5.121, 10.4, 11.994], [3.519, 3.628, 17.491], [10.429, 9.524, 17.675], [0.223, 5.251, 14.722], [0.857, 8.158, 10.262], [6.301, 2.875, 15.289], [7.878, 9.204, 18.664], [6.06, 7.915, 16.288], [9.193, 0.783, 12.28]]}, "run_times": ["melt and quench of 2 cells with the learned potential PET-MAD, 64 runs (162 atoms): 2,483 to 5,645 s each on 4 vCPUs (AMD EPYC, Intel Xeon).", "r²SCAN relaxation, 117 runs (162 atoms): 129 to 1,489 s each on 16 vCPUs (AMD EPYC, Intel Xeon).", "HSE06 single point, 3 runs (162 atoms): 426 to 849 s each on 16 vCPUs (AMD EPYC, Intel Xeon)."]}